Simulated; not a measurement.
{"property": "formation energy and charge levels of a defect in a 2D semiconductor or insulator", "host": "monolayer MoSSe (Janus 2H)", "formula": "MoSSe", "defect": "C on a site of S", "symbol": "C_S", "series": ["Atoms on a site of S, in monolayer MoSSe, with what is put in changing", "Monolayers with C on the site of an anion, with the host changing"], "method": "Plane-wave PAW DFT in our DFT code, on a free-standing monolayer that repeats only in its plane, with no symmetry and no vibrations. r²SCAN+rVV10 made 65 rough relaxations in a cell of 48 sites at one k-point, from different sites, remade bonds, random moves and net spins, and from the lowest neutral shapes among 120 relaxations in the learned potential PET-MAD and in another. r²SCAN+rVV10 relaxed the lowest few at each charge in the main cell of 108 sites at Γ, and HSE06, which has no dispersion here, relaxed the lowest few of those, and each charge's shape at the next. r²SCAN+rVV10 also tried HSE06's lowest. rev-vdW-DF2 relaxed only r²SCAN+rVV10's lowest, or failing that HSE06's. Each of these three functionals has its own lattice, which is held. Forces were brought under 0.025 eV/Å. The charges from −2 to +2 were tried. The screened hybrid is a single point on HSE06's structure. It is r²SCAN with a share of exact exchange that follows the sheet's calculated screening, from 6% at short range to 100% at long range. Spin–orbit coupling is only in the values that name it, which are single points with any moment along the normal. Each listed charge's lowest state in the main cell was tested by our DFT code's search for lower electronic states. A charged cell is corrected to a lone defect by our own form of the dielectric-slab correction (after Komsa and others, Phys. Rev. X 4, 031044), with r²SCAN+rVV10's static polarisabilities and the far atoms' potentials.", "lab_check_and_known_error": "This kind missed its lab check for levels, sites and ionisation energies, and passed it for the type of doping. The levels were measured by tunnelling in Mo and W dichalcogenides on substrates, while these sheets are free, and are themselves uncertain by 0.1 to 0.35 eV. With spin–orbit shifts added, HSE06's one-electron levels missed 21 measured depths by 0.30 eV on average (14% of the gap, against a mark of 10%), mostly by being shallower, and ordered 87% of clearly different pairs rightly. Its charge transition levels missed 12 by 0.29 eV (15%), the screened hybrid's by 0.27 (14%), and both ordered only 55% rightly. HSE06 had the measured type of doping in 24 of 26 cases, and the site, shape or spin in 10 of 14, some of them measured on thicker crystals, and two hosts' ionisation energies missed by 3% on average. Before doubtful measurements were set aside those were 25 of 29, 10 of 15 and, for three hosts, 6%. No formation energy was checked against a measurement. In r²SCAN+rVV10, and mostly in Mo and W dichalcogenides, a cell about twice as large moved formation energies and levels by 0.02 eV on average (under 1% of the mean energy or gap), though a shallow carrier's can move by 0.2. In that functional VASP repeated 49 formation energies to 0.02 eV on average (0.7% of their mean size), and 99 levels to under 0.01 eV (0.3% of the gap). In 59 cases from across this kind, a search with three times the starts found an HSE06 state that was over 0.1 eV lower (4% of a typical gap) at 10 of 195 charges, by up to 0.85 eV, though at none in a Mo or W dichalcogenide.", "definitions": "A defect counts as named while its guests stay near their sites and no other atom leaves its own by most of a bond. Other defects of the same atoms, such as swaps, weren't searched in full. Charge transition levels are thermodynamic, between the lowest shapes and spins found at each charge, and include the weakly screened energy of charging a sheet in vacuum. Of the band gaps, only the screened hybrid's and G₀W₀'s have that energy too, so a level just beyond another method's edge (a negative depth) can be inside a free sheet's gap. The screened hybrid's depths can be a few tenths of an eV too large, as its gap is mostly wider than G₀W₀'s and lacks spin–orbit coupling. A substrate or a dielectric would narrow the gap, and make donors and acceptors shallower. A carrier spreads over the cell if its mean weight on the outer half of the atoms is over 60% of that on all. A charge that is only such a carrier isn't counted, and a method that doesn't hold a charge has no value for its levels. A defect that is positive at mid-gap acts as a donor, and one that is negative as an acceptor, while a neutral one may still be a deep trap. There two charges are given where a level lies within 0.1 eV, and a neutral defect's spread carrier counts as given up. The screening length is 2π times the in-plane polarisability. One-electron levels are Kohn–Sham eigenvalues above that method's valence band, aligned by the far atoms with no charge correction. They're among the ten bands on either side of the last filled one, less those that spread over the cell. Without spin or spin–orbit coupling each holds two electrons. HSE06's solid reservoirs have r²SCAN+rVV10's cells, which are scaled to its own minimum unless they hold layers, chains or molecules. In a limit that is rich in one of the host's elements, the monolayer sets the other's, and no further compound is considered. A method in which the monolayer is unstable against its elements has no such limits. Heights count from the bent sheet, and nearest atoms are in Å from the defect's middle, with z along the normal. Moments are Hirshfeld's. A small v is a vacancy.", "notes": ["In HSE06 the level to the charge +2 lies well inside the valence band, and isn't listed.", "In HSE06 the level to the charge -2 lies well inside the conduction band, and isn't listed.", "In the screened hybrid the charge +1 is stable over less than 0.15 eV, which is within the method's error."], "host_values": {"vacuum": "Energies count from the mean of the two faces' vacuum levels. In HSE06 that of the S face, at positive z, lies 0.78 eV above the Se face's.", "lattice_constants_Å": {"HSE06": [3.215], "r²SCAN+rVV10": [3.237], "rev-vdW-DF2": [3.236]}, "bonds_in_HSE06_Å": {"Mo–S": [2.4], "Mo–Se": [2.5]}, "band_gap_eV": {"HSE06": 2.1, "screened hybrid": 2.59, "r²SCAN+rVV10": 1.67, "rev-vdW-DF2": 1.61, "r²SCAN+rVV10 with spin–orbit coupling": 1.6, "G₀W₀ from r²SCAN, on HSE06's structure": 2.33}, "valence_band_from_the_vacuum_eV": {"HSE06": -6.07, "screened hybrid": -6.33, "r²SCAN+rVV10": -5.88, "rev-vdW-DF2": -5.86, "r²SCAN+rVV10 with spin–orbit coupling": -5.82}, "static_screening_length_in_r²SCAN+rVV10_Å": 46.3, "formation_energy_eV_per_formula_unit": {"HSE06": -2.58, "r²SCAN+rVV10": -2.38, "rev-vdW-DF2": -2.23}}, "formation_energy_when_neutral_eV": {"from graphite and α-S": {"HSE06": 3.99, "r²SCAN+rVV10": 3.87, "rev-vdW-DF2": 3.72}}, "charge_with_the_Fermi_level_at_mid_gap": {"HSE06": "0", "screened hybrid": "0", "r²SCAN+rVV10": "0", "rev-vdW-DF2": "0"}, "charges_stable_within_the_gap": {"HSE06": [0, -1], "screened hybrid": [1, 0, -1]}, "charge_transition_levels": [{"transition": "(+1/0)", "from_the_vacuum_eV": {"HSE06": -6.2, "screened hybrid": -6.19, "r²SCAN+rVV10": -6.15, "rev-vdW-DF2": -6.15, "r²SCAN+rVV10 with spin–orbit coupling": -6.13}, "above_the_valence_band_eV": {"HSE06": -0.13, "screened hybrid": 0.15, "r²SCAN+rVV10": -0.27, "rev-vdW-DF2": -0.29, "r²SCAN+rVV10 with spin–orbit coupling": -0.32}, "below_the_conduction_band_eV": {"HSE06": 2.24, "screened hybrid": 2.45, "r²SCAN+rVV10": 1.94, "rev-vdW-DF2": 1.91, "r²SCAN+rVV10 with spin–orbit coupling": 1.92}}, {"transition": "(0/-1)", "from_the_vacuum_eV": {"HSE06": -4.56, "screened hybrid": -4.62, "r²SCAN+rVV10": -4.6, "rev-vdW-DF2": -4.59, "r²SCAN+rVV10 with spin–orbit coupling": -4.6}, "above_the_valence_band_eV": {"HSE06": 1.51, "screened hybrid": 1.71, "r²SCAN+rVV10": 1.28, "rev-vdW-DF2": 1.27, "r²SCAN+rVV10 with spin–orbit coupling": 1.22}, "below_the_conduction_band_eV": {"HSE06": 0.6, "screened hybrid": 0.88, "r²SCAN+rVV10": 0.39, "rev-vdW-DF2": 0.34, "r²SCAN+rVV10 with spin–orbit coupling": 0.38}}], "agreement_of_the_methods": "HSE06, r²SCAN+rVV10 and rev-vdW-DF2 agree on the sign of the formation energy from the elements, and span 0.27 eV, or 7% of the largest. HSE06, screened hybrid, r²SCAN+rVV10 and rev-vdW-DF2 agree on its charge at mid-gap. From the vacuum, the 4 functionals' (+1/0) levels span 0.05 eV, or 2% of HSE06's gap. From the vacuum, the 4 functionals' (0/-1) levels span 0.06 eV, or 3% of HSE06's gap.", "states": [{"charge": 1, "method": "HSE06", "net_spin_μB": 1, "structure": "One C lies 0.81 Å inwards and 0.10 Å sideways from a site of S, with 3 Mo at 1.98 (×2) and 2.09 Å.", "largest_moments_μB": ["Mo 0.37", "Mo 0.11", "Mo 0.11", "Mo 0.10"], "Bader_charges_e": ["C -0.91"], "one_electron_levels_in_the_gap_eV": {"HSE06": ["1.56: up, empty, 35% on Mo, 25% on Se, 24% on C, 16% on S", "1.94: up, empty, 80% on Mo, 10% on Se, 9% on S", "0.49: down, empty, 63% on Mo, 17% on S, 12% on Se, 8% on C", "1.56: down, empty, 35% on Mo, 26% on Se, 23% on C, 16% on S"], "r²SCAN+rVV10 with spin–orbit coupling": ["0.09: empty", "1.01 (×2): empty"]}, "charge_correction_eV": 0.74, "nearest_atoms": ["C 0.00 0.00 0.75", "Mo 0.11 -1.83 0.02", "Mo -1.53 1.02 0.02", "Mo 1.69 0.98 0.03", "Se 0.09 0.06 -1.69", "S 3.26 0.03 1.56", "S 1.66 2.82 1.56", "S -3.10 0.06 1.57", "S -1.51 -2.71 1.57", "S -1.52 2.83 1.57", "S 1.69 -2.73 1.57", "Mo -3.14 -1.81 0.07", "Mo 3.29 -1.82 0.05", "Mo 0.07 3.77 0.05"]}, {"charge": 0, "method": "HSE06", "net_spin_μB": 0, "structure": "One C lies 0.75 Å inwards from a site of S, with 3 Mo at 2.01 Å.", "Bader_charges_e": ["C -0.90"], "one_electron_levels_in_the_gap_eV": {"HSE06": ["1.54: empty, 36% on Mo, 25% on C, 23% on Se, 17% on S"], "r²SCAN+rVV10 with spin–orbit coupling": ["1.02 (×2): empty"]}, "nearest_atoms": ["C 0.00 0.00 0.80", "Mo 0.00 -1.84 -0.01", "Mo -1.60 0.92 -0.01", "Mo 1.60 0.92 -0.01", "Se 0.00 0.00 -1.76", "S 1.59 -2.75 1.55", "S 3.17 0.00 1.55", "S -1.58 2.75 1.55", "S 1.58 2.75 1.55", "S -3.17 0.00 1.55", "S -1.59 -2.75 1.55", "Mo 3.22 -1.86 0.04", "Mo 0.00 3.72 0.04", "Mo -3.22 -1.86 0.04"]}, {"charge": -1, "method": "HSE06", "net_spin_μB": 1, "structure": "One C lies 0.60 Å inwards from a site of S, with 3 Mo at 2.03 Å.", "largest_moments_μB": ["C 0.42", "Se 0.08", "Mo 0.06", "Mo 0.06", "Mo 0.06", "Mo 0.06", "Mo 0.06"], "Bader_charges_e": ["C -0.95"], "one_electron_levels_in_the_gap_eV": {"HSE06": ["0.88: up, filled, 41% on Mo, 23% on C, 20% on S, 16% on Se", "1.89: down, empty, 41% on Mo, 23% on Se, 19% on C, 16% on S"], "r²SCAN+rVV10 with spin–orbit coupling": ["0.79: filled", "1.39: empty"]}, "charge_correction_eV": 0.75, "nearest_atoms": ["C 0.00 0.00 0.94", "Mo 1.55 0.89 -0.02", "Mo 0.00 -1.79 -0.02", "Mo -1.55 0.89 -0.02", "Se 0.00 0.00 -1.81", "S -3.16 0.00 1.55", "S -1.58 2.73 1.55", "S 1.57 -2.73 1.55", "S -1.58 -2.74 1.55", "S 3.16 0.00 1.55", "S 1.58 2.73 1.55", "Mo 3.21 -1.85 0.04", "Mo 0.00 3.71 0.04", "Mo -3.21 -1.85 0.04"]}], "lowest_neutral_shapes_of_the_search": [{"method": "r²SCAN+rVV10, roughly, in the small cell", "above_the_lowest_eV": 0.0, "net_spin_μB": 0, "structure": "One C lies 0.72 Å inwards from a site of S, with 3 Mo at 2.02 Å."}, {"method": "r²SCAN+rVV10, roughly, in the small cell", "above_the_lowest_eV": 2.47, "net_spin_μB": 0, "structure": "One C lies 0.70 Å from the sheet's middle plane, in a hollow, with 1 S at 1.83 Å and 3 Mo at 1.97, 2.02 and 2.35 Å. A site of S is empty, and around it Mo–Mo is 3.14, 3.53 and 3.60 Å, against 3.24 Å in the perfect sheet."}], "run_times": ["r²SCAN+rVV10 single point in our DFT code (48 atoms): 18 s on 4 vCPUs (AMD EPYC).", "r²SCAN+rVV10 rough relaxations of the search, up to eight in turn, in our DFT code, 14 runs (48 atoms): 43 to 936 s each on 4 vCPUs (AMD EPYC, Intel Xeon).", "relaxations with a learned potential, and not DFT (48 atoms): 24 s on one shared H100.", "relaxations with the learned potential PET-MAD, and not DFT (48 atoms): 67 s on 16 vCPUs (Intel Xeon).", "r²SCAN+rVV10 single point in our DFT code, 7 runs (108 atoms): 32 to 96 s each on 16 vCPUs (AMD EPYC, Intel Xeon).", "r²SCAN+rVV10 relaxation in our DFT code, 7 runs (108 atoms): 65 to 363 s each on 16 vCPUs (AMD EPYC, Intel Xeon, Intel Xeon 6975P-C).", "HSE06 single point in our DFT code (108 atoms): 18 s on one H200.", "HSE06 relaxation in our DFT code, 3 runs (108 atoms): 223 to 1,528 s each on 16 vCPUs (AMD EPYC, Intel Xeon).", "HSE06 relaxation in our DFT code, 6 runs (108 atoms): 13 to 40 s each on one H100.", "HSE06 search for a lower electronic state in our DFT code, 5 runs (108 atoms): 33 to 51 s each on one H100.", "r²SCAN+rVV10 search for a lower electronic state in our DFT code, 5 runs (108 atoms): 296 to 839 s each on 16 vCPUs (AMD EPYC, Intel Xeon).", "screened hybrid single point in our DFT code (108 atoms): 24 s on one H200.", "screened hybrid single point with a search for a lower electronic state in our DFT code, 5 runs (108 atoms): 38 to 84 s each on one H100.", "rev-vdW-DF2 single point in our DFT code (108 atoms): 30 s on 16 vCPUs (AMD EPYC).", "rev-vdW-DF2 relaxation with a search for a lower electronic state in our DFT code, 5 runs (108 atoms): 62 to 468 s each on 16 vCPUs (AMD EPYC, Intel Xeon).", "r²SCAN+rVV10 spin–orbit single point in our DFT code (108 atoms): 14 s on one H200.", "r²SCAN+rVV10 spin–orbit single point with a search for a lower electronic state in our DFT code, 5 runs (108 atoms): 18 to 40 s each on one H100."]}